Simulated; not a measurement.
{"formula": "Sr3ZnGe2O8", "space_group": "P-3m1", "property": "Bader charges", "method": {"name": "r²SCAN, with Bader's analysis of the density", "program": "our DFT code", "known_error": "In our tests on over 100 crystals, our DFT code's and VASP's mean charges of an element differed by 0.01 e in the median, and by about 0.3 e at most, in perchlorates, where our DFT code's match a calculation with all the electrons."}, "notes": ["Sites are numbered by element in the order of the structure's list, and are given only where an element's atoms differ by 0.05 e or more.", "A Bader charge is not an oxidation state: in a salt it's usually smaller, and in an alloy it also counts how the atoms share the space.", "Our own script averages the atoms' charges, and gives any maximum of the density on a bond between two like atoms of a non-metal or metalloid to those atoms.", "The remaining notes are on the crystal's structure and ground state.", "The gap in r²SCAN is typically 20 to 30% too narrow, by our tests."], "structure": {"cell": {"a": 5.578, "c": 7.065}, "sites": [["Sr", "1a", 0, 0, 0], ["Sr", "2d", "1/3", "2/3", 0.3554], ["Zn", "1b", 0, 0, 0.5], ["Ge", "2d", "1/3", "2/3", 0.7893], ["O", "2d", "1/3", "2/3", 0.0308], ["O", "6i", 0.1674, 0.8326, 0.6858]], "relaxed_in": "r²SCAN", "starting_structure": "a calculated one from the Alexandria database"}, "values": {"mean_charges_e": {"Sr": 1.64, "Zn": 1.43, "Ge": 2.4, "O": -1.39}, "charges_of_unlike_sites_e": {"Sr1": 1.69, "Sr2": 1.62}, "mean_basin_volumes_Å3": {"Sr": 16.7, "Zn": 8.3, "Ge": 7.5, "O": 14.6}}, "ground_state": {"method": "r²SCAN", "program": "our DFT code", "energy_above_hull_meV_per_atom": 59, "magnetic_order": "none"}, "run_times": {"this_property": ["Our DFT code, r²SCAN single point with Bader charges (14 atoms, 288 k-points): 12 s on 4 vCPUs (AMD EPYC)."]}}